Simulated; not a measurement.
{"material": "amorphous SiO₂/largely crystalline HfO₂ with an oxide layer of 50% Dy and 50% Zr, at 3.6×10¹⁴ cations/cm²", "family": "thinner and thicker dipole layers between amorphous silica and largely crystalline hafnia", "design": {"dopant": "Dy", "codopant": "Zr", "share": 50, "cations": 4}, "added_cations_1e14_per_cm2": {"Dy": 1.81, "Zr": 1.81}, "method": "Learned potentials made this structure. NEP89 quenched the two films, and PET-MAD relaxed them, and then, with every mass set to 25 u, melted the middle of the stack at 5000 K, held it at 3200 K for 4.5 ps, cooled it to 1400 K in 9 ps and then to 100 K, and relaxed it. r²SCAN in our DFT code at 500 eV (PAW, Γ point, dipole correction) then relaxed it for up to 12 steps, towards 0.12 eV/Å. Atoms tagged 0 stayed where the potentials put them, and those tagged 2 moved as one body. The undoped stacks' and crystalline oxides' values were calculated beforehand in our DFT code, with the same PAW files. A threshold shift is the vacuum step of a blank, which is the same stack with a layer of HfO₂, less this stack's. The learned potential is poor for open 4f shells, so it melted Y in place of Dy, and only the DFT relaxation tells the two apart. There Dy is trivalent, with its 4f electrons held in the core, so their levels are left out of the gap. The blank's layer has as many cations as this one. What HSE06 adds to the blank is taken from a blank with eight. No cell was tested for whether bonds still join the silica to the hafnia.", "check_against_measurements": "At this dose the method failed its check. With La, Al and Y, mean shifts from the blank were 0.165 V off, where predicting no shift gives 0.166, though the three came out in the measured order. From the stack with no layer, which wasn't the check's zero, they were 0.05 V off. The measured values were interpolated or scaled from other doses, and the other elements and quantities are unchecked at this one. Measured with Dy alone, in other stacks: about −0.25 V from a 1 nm cap, of which an unknown share reached the interface (Van Elshocht et al., Journal of Vacuum Science and Technology B 27, 209, 2009). No measured shift was compared for Zr.", "limits": "There is no silicon channel, gate metal or fixed charge, and the layer was put at the interface by hand. The potentials have no explicit long-range electrostatics. PET-MAD's energies favour large dipoles more than r²SCAN's do, so it probably exaggerates differences between layers. The slab's free faces can set its gap. The melt's height is fixed by an assumed volume for each oxide, which the added thickness mostly repeats.", "note": "This is one small glass. Its step scatters from glass to glass by 0.6 to 1.2 V, depending on the layer, so only the mean of many is a prediction. A state's shares are as our DFT code divides it among the atoms, and another division would give other shares.", "caution": "Some of these results are doubtful; see the notes after them.", "zero_of_the_shifts": "The blank only adds HfO₂ to HfO₂, which should shift nothing, yet its vacuum step lies 0.21 ± 0.05 V from that of the stack with no layer, for an unknown cause. So the zero of these shifts is unsure by about that much, and those from the blank were mostly more negative than the measured ones. This layer's mean shift is negative from the blank and positive from the stack with no layer, so the calculation doesn't show which way it moves a threshold.", "threshold_shift_of_all_cells_V": {"mean": -0.064, "standard_error": 0.065, "cells": 128, "mean_from_the_stack_with_no_layer": 0.15}, "r2SCAN": {"vacuum_step_hafnia_less_silica_eV": -1.0, "slab_gap_eV": 4.197, "highest_filled_state_shares": {"O": 0.95, "Si": 0.0, "Hf": 0.05, "Zr": 0.0, "Dy": 0.0}, "lowest_empty_state_shares": {"O": 0.41, "Si": 0.01, "Hf": 0.32, "Zr": 0.25, "Dy": 0.02}, "threshold_shift_V": -0.381, "largest_force_left_eV_per_angstrom": 0.087, "dopants": {"Dy": {"effective_coordination_number": 6.1, "oxygen_bond_angstrom": 2.273, "share_of_its_oxygens_on_Si": 0.08, "share_of_its_oxygens_on_Hf": 1.0}, "Zr": {"effective_coordination_number": 4.88, "oxygen_bond_angstrom": 2.06, "share_of_its_oxygens_on_Si": 0.45, "share_of_its_oxygens_on_Hf": 0.73}}, "Si_O_Si_bridges": 41, "oxygens_on_one_Si": 14, "O_O_bonds": 0}, "structure_from_the_learned_potentials": {"cell_angstrom": [10.5, 10.5, 28.0], "elements": "O O Si O O O O O O O Si O O O Si Si O O Si Si O O Si Si O O Si O Si Si O Si Si Si Si Si O Si Si O Si O Si O O O O O Si O O O O O O Si O O O O O O O Si O O Si O O O O O Hf O O Hf O O O O O Hf Hf Hf O Hf O O O O Hf O O O Hf O O Hf Hf O O O O O O O Hf O O O Hf Hf Hf O O O O O O O O Hf O O O Hf Hf Hf O Hf O Hf O O Hf O O O O Hf Hf Hf O O O Zr Dy Dy O O O Zr O O O", "tags": "01011101001011010000100101111100011100000000010100001111011111011111100021121221221111222221221111221121121221112112212122112112122221121122122111111111111", "positions_angstrom": [[8.918, 8.432, 8.418], [3.22, 0.385, 12.393], [9.775, 1.052, 7.185], [7.488, 9.445, 10.175], [9.86, 8.319, 10.936], [7.467, 1.64, 10.936], [4.837, 8.443, 8.016], [1.241, 8.713, 12.806], [6.283, 1.078, 8.632], [0.777, 1.049, 6.597], [7.003, 0.023, 15.155], [5.702, 6.305, 5.588], [3.344, 9.442, 14.638], [4.591, 6.76, 9.974], [7.134, 6.383, 6.46], [8.525, 8.282, 15.432], [3.78, 4.45, 5.333], [2.109, 9.531, 5.472], [1.842, 8.138, 6.314], [5.511, 2.351, 7.987], [8.501, 0.617, 14.976], [2.535, 3.349, 7.287], [4.111, 5.93, 5.984], [8.42, 4.978, 10.374], [6.579, 3.515, 7.764], [7.184, 8.952, 14.789], [0.545, 1.162, 9.991], [4.356, 3.461, 11.949], [2.967, 0.369, 14.005], [8.584, 8.188, 9.959], [4.159, 5.885, 7.608], [8.142, 3.76, 7.486], [2.794, 3.078, 8.856], [0.075, 3.451, 12.093], [3.031, 4.3, 11.528], [0.892, 8.733, 11.247], [8.94, 2.442, 6.885], [2.239, 0.499, 6.17], [9.228, 8.556, 6.828], [8.087, 7.658, 6.058], [5.133, 6.892, 8.451], [8.111, 5.044, 6.461], [3.501, 2.99, 6.022], [4.367, 2.756, 9.055], [4.866, 2.257, 6.512], [1.391, 0.488, 14.622], [2.849, 6.98, 5.665], [7.038, 4.451, 11.057], [3.508, 9.333, 8.346], [3.264, 0.193, 7.452], [6.653, 6.576, 8.002], [2.259, 8.384, 7.883], [8.196, 6.605, 10.196], [2.636, 4.305, 9.934], [1.652, 3.884, 12.289], [4.086, 9.979, 11.365], [0.204, 7.961, 6.37], [2.015, 7.673, 10.617], [9.692, 4.633, 11.359], [3.334, 5.855, 12.078], [4.195, 8.444, 11.906], [0.002, 2.126, 11.156], [8.663, 4.085, 8.997], [6.759, 0.43, 10.127], [3.511, 9.845, 9.856], [0.975, 10.223, 10.585], [3.498, 7.191, 11.126], [1.848, 1.876, 9.342], [3.326, 5.279, 17.157], [9.102, 10.183, 6.576], [2.8, 1.732, 5.24], [9.939, 0.973, 8.804], [10.315, 7.985, 22.334], [5.048, 10.344, 19.062], [1.73, 2.784, 18.077], [6.814, 2.737, 22.336], [1.595, 5.131, 19.13], [1.568, 4.03, 22.708], [3.315, 1.262, 20.946], [3.609, 7.94, 17.933], [10.313, 9.236, 20.75], [3.315, 2.736, 22.334], [5.049, 6.578, 17.574], [1.413, 8.722, 14.776], [8.629, 8.788, 17.035], [8.563, 6.558, 17.682], [8.565, 1.591, 22.76], [3.315, 6.513, 20.948], [6.816, 6.512, 20.948], [8.563, 9.28, 22.708], [8.565, 5.4, 21.235], [8.586, 10.395, 19.094], [10.316, 6.514, 20.944], [1.564, 1.589, 22.758], [8.824, 2.512, 15.039], [5.054, 2.856, 18.034], [10.193, 7.489, 18.58], [3.29, 5.244, 15.095], [3.315, 7.986, 22.335], [5.064, 1.59, 22.76], [1.489, 10.472, 19.129], [3.381, 0.932, 17.013], [10.314, 1.263, 20.947], [9.924, 8.517, 14.772], [7.184, 2.99, 16.29], [5.065, 6.84, 22.76], [5.091, 1.983, 16.024], [6.814, 9.235, 20.751], [10.314, 3.987, 20.754], [5.47, 0.277, 11.148], [6.848, 9.651, 18.466], [1.73, 2.024, 16.054], [6.816, 7.985, 22.335], [5.006, 6.414, 15.557], [1.297, 9.03, 17.018], [5.061, 4.03, 22.709], [8.561, 4.032, 22.71], [7.341, 3.44, 13.678], [6.815, 1.263, 20.948], [6.823, 5.318, 17.3], [8.567, 6.839, 22.76], [5.065, 0.149, 21.235], [6.64, 7.707, 18.21], [6.42, 0.173, 16.716], [3.314, 3.986, 20.75], [3.327, 3.896, 18.686], [10.341, 3.729, 18.438], [1.564, 0.15, 21.233], [4.979, 5.245, 19.138], [5.064, 5.4, 21.236], [5.064, 9.28, 22.708], [8.563, 0.151, 21.235], [6.814, 3.985, 20.752], [8.631, 2.73, 18.663], [6.954, 3.706, 18.537], [1.563, 9.28, 22.706], [10.026, 3.089, 13.566], [8.488, 5.216, 19.169], [3.315, 9.234, 20.751], [10.315, 2.736, 22.336], [3.197, 9.883, 18.282], [1.564, 5.4, 21.236], [1.564, 6.84, 22.76], [4.811, 3.825, 15.215], [3.504, 1.734, 14.686], [6.344, 2.919, 12.029], [6.674, 4.989, 15.135], [1.506, 6.694, 17.5], [10.125, 5.269, 17.167], [5.958, 0.98, 14.407], [2.014, 3.805, 15.369], [10.306, 9.424, 18.496], [10.256, 2.464, 16.473], [8.208, 6.686, 15.603], [1.988, 6.812, 15.295]]}, "structure_after_r2SCAN": {"cell_angstrom": [10.5, 10.5, 28.0], "elements": "O O Si O O O O O O O Si O O O Si Si O O Si Si O O Si Si O O Si O Si Si O Si Si Si Si Si O Si Si O Si O Si O O O O O Si O O O O O O Si O O O O O O O Si O O Si O O O O O Hf O O Hf O O O O O Hf Hf Hf O Hf O O O O Hf O O O Hf O O Hf Hf O O O O O O O Hf O O O Hf Hf Hf O O O O O O O O Hf O O O Hf Hf Hf O Hf O Hf O O Hf O O O O Hf Hf Hf O O O Zr Dy Dy O O O Zr O O O", "tags": "01011101001011010000100101111100011100000000010100001111011111011111100021121221221111222221221111221121121221112112212122112112122221121122122111111111111", "positions_angstrom": [[8.918, 8.432, 8.418], [3.133, 0.496, 12.228], [9.775, 1.052, 7.185], [7.482, 9.45, 10.174], [9.843, 8.27, 10.883], [7.407, 1.653, 10.96], [4.837, 8.443, 8.016], [1.259, 8.82, 12.605], [6.283, 1.078, 8.632], [0.777, 1.049, 6.597], [6.62, 0.511, 14.688], [5.702, 6.305, 5.588], [3.047, 9.824, 14.6], [4.586, 6.767, 9.988], [7.134, 6.383, 6.46], [8.141, 8.786, 14.921], [3.78, 4.45, 5.333], [2.109, 9.531, 5.472], [1.842, 8.138, 6.314], [5.511, 2.351, 7.987], [8.143, 1.058, 14.765], [2.535, 3.349, 7.287], [4.111, 5.93, 5.984], [8.296, 4.973, 10.336], [6.579, 3.515, 7.764], [6.819, 9.472, 14.229], [0.539, 1.174, 9.971], [4.236, 3.494, 11.814], [2.72, 0.677, 13.796], [8.54, 8.177, 9.944], [4.159, 5.885, 7.608], [8.142, 3.76, 7.486], [2.794, 3.078, 8.856], [-0.029, 3.469, 12.038], [2.926, 4.336, 11.449], [0.87, 8.724, 11.078], [8.94, 2.442, 6.885], [2.239, 0.499, 6.17], [9.228, 8.556, 6.828], [8.087, 7.658, 6.058], [5.133, 6.892, 8.451], [8.111, 5.044, 6.461], [3.501, 2.99, 6.022], [4.367, 2.756, 9.055], [4.866, 2.257, 6.512], [1.1, 0.828, 14.228], [2.849, 6.98, 5.665], [6.864, 4.44, 10.856], [3.508, 9.333, 8.346], [3.264, 0.193, 7.452], [6.653, 6.576, 8.002], [2.259, 8.384, 7.883], [8.11, 6.614, 10.2], [2.59, 4.37, 9.852], [1.534, 3.963, 12.184], [4.038, 9.999, 11.348], [0.204, 7.961, 6.37], [1.988, 7.63, 10.504], [9.547, 4.623, 11.341], [3.229, 5.898, 12.094], [4.106, 8.465, 11.922], [-0.029, 2.101, 11.158], [8.663, 4.085, 8.997], [6.746, 0.432, 10.132], [3.485, 9.818, 9.847], [0.957, 10.193, 10.414], [3.456, 7.222, 11.089], [1.853, 1.896, 9.37], [2.916, 5.757, 16.724], [9.102, 10.183, 6.576], [2.8, 1.732, 5.24], [9.939, 0.973, 8.804], [9.821, 8.472, 21.868], [4.568, 10.824, 18.594], [1.316, 3.256, 17.694], [6.32, 3.224, 21.87], [1.113, 5.598, 18.682], [1.073, 4.517, 22.242], [2.82, 1.749, 20.481], [3.154, 8.382, 17.518], [9.819, 9.724, 20.284], [2.82, 3.223, 21.868], [4.594, 7.05, 17.094], [1.053, 9.131, 14.513], [8.193, 9.267, 16.53], [8.114, 7.047, 17.184], [8.071, 2.078, 22.295], [2.82, 7.0, 20.483], [6.322, 6.999, 20.482], [8.069, 9.767, 22.242], [8.071, 5.887, 20.77], [8.082, 10.868, 18.619], [9.821, 7.001, 20.479], [1.069, 2.076, 22.293], [8.456, 2.94, 14.849], [4.589, 3.345, 17.59], [9.715, 7.96, 18.118], [2.898, 5.703, 14.62], [2.821, 8.473, 21.87], [4.57, 2.077, 22.294], [0.993, 10.948, 18.672], [2.895, 1.434, 16.643], [9.82, 1.75, 20.482], [9.56, 9.017, 14.284], [6.731, 3.433, 15.965], [4.571, 7.327, 22.294], [4.702, 2.498, 15.662], [6.32, 9.722, 20.286], [9.82, 4.474, 20.288], [5.45, 0.226, 11.125], [6.347, 10.128, 17.996], [1.298, 2.458, 15.648], [6.322, 8.472, 21.869], [4.563, 6.886, 15.072], [0.863, 9.459, 16.648], [4.566, 4.518, 22.243], [8.067, 4.519, 22.244], [7.227, 3.876, 13.427], [6.321, 1.75, 20.482], [6.379, 5.818, 16.782], [8.073, 7.326, 22.295], [4.57, 0.636, 20.769], [6.182, 8.205, 17.716], [5.89, 0.616, 16.183], [2.82, 4.473, 20.284], [2.877, 4.379, 18.227], [9.914, 4.187, 18.03], [1.069, 0.637, 20.767], [4.564, 5.732, 18.677], [4.57, 5.887, 20.77], [4.57, 9.767, 22.243], [8.069, 0.638, 20.769], [6.32, 4.472, 20.286], [8.162, 3.264, 18.297], [6.499, 4.244, 18.098], [1.068, 9.768, 22.24], [9.951, 3.17, 13.53], [7.954, 5.768, 18.709], [2.82, 9.722, 20.285], [9.82, 3.223, 21.87], [2.706, 10.332, 17.836], [1.07, 5.887, 20.77], [1.069, 7.327, 22.294], [4.456, 4.3, 14.758], [3.194, 2.123, 14.321], [6.193, 2.94, 11.969], [6.284, 5.489, 14.648], [1.079, 7.137, 17.104], [9.643, 5.701, 16.717], [5.733, 1.574, 13.856], [1.694, 4.224, 15.055], [9.812, 9.896, 18.061], [9.863, 2.849, 16.273], [7.8, 7.193, 15.092], [1.536, 7.194, 14.947]]}, "notes_on_the_results": {"known_limit": "Where our DFT code holds a lanthanide's 4f shell in the core, it uses pslibrary's PAW files with an added f projector. That projector was set by agreement with VASP, so a repeat in VASP isn't wholly independent. "}, "run_times": ["melt and quench of 2 cells with the learned potential PET-MAD, 64 runs (155 atoms): 1,913 to 5,503 s each on 4 vCPUs (AMD EPYC, Intel Xeon).", "r²SCAN relaxation in our DFT code, 128 runs (155 atoms): 96 to 713 s each on 16 vCPUs (AMD EPYC, Intel Xeon).", "HSE06 single point in our DFT code, 4 runs (155 atoms): 552 to 812 s each on 16 vCPUs (AMD EPYC)."]}